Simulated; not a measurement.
{"material": "amorphous As₃₁Ge₁₇Se₂₉Te₂₃", "nominal_atomic_percent": {"As": 31.0, "Ge": 17.0, "Se": 29.0, "Te": 23.0}, "how_its_cells_were_made": "A learned potential (a NEP) cooled 6 melts of about 100 atoms (starting temperature 1200 K) at 0.7 K/ps, under 0.3 GPa, and another, PET-MAD, annealed them. VASP, in r²SCAN+rVV10 without spin, then relaxed each glass's atoms and volume at 0 K. The melts were cooled under a load, which was chosen to bring six trial glasses near their measured densities. So fast a quench leaves more disorder than a real glass has, and the composition may really crystallise or unmix.", "cell": "Number 4 of 6. One cell's values scatter about the glass's.", "atoms_in_the_cell": {"As": 32, "Ge": 17, "Se": 30, "Te": 24}, "structure": {"method": "A learned potential's quench, last relaxed in r²SCAN+rVV10 by our DFT code.", "cubic_cell_side_angstrom": 14.65, "positions_angstrom": {"As": [[14.08, 0.21, 9.72], [13.29, 6.12, 13.7], [14.16, 3.75, 13.79], [12.52, 5.9, 1.4], [2.7, 3.03, 3.11], [9.72, 6.21, 14.19], [4.69, 1.4, 14.47], [4.6, 2.04, 6.24], [14.29, 6.27, 9.65], [6.24, 8.66, 1.59], [12.17, 0.18, 8.11], [3.16, 12.4, 4.79], [0.31, 0.65, 4.33], [5.07, 9.79, 9.64], [13.43, 11.8, 5.85], [10.38, 2.99, 6.0], [14.58, 13.4, 0.7], [8.59, 8.45, 13.85], [11.39, 4.16, 4.09], [5.19, 11.44, 3.78], [5.52, 6.7, 8.62], [14.42, 6.39, 2.96], [0.74, 11.17, 7.25], [6.52, 10.76, 0.28], [2.66, 11.03, 13.9], [14.0, 9.23, 7.83], [12.11, 13.94, 0.55], [12.38, 9.54, 5.96], [6.85, 7.54, 12.31], [6.18, 3.39, 14.04], [13.0, 3.48, 1.36], [7.14, 5.43, 5.28]], "Ge": [[7.07, 9.4, 6.57], [5.61, 0.57, 12.34], [13.82, 2.68, 9.93], [11.33, 4.84, 9.14], [5.18, 12.44, 1.48], [9.61, 3.92, 2.34], [11.5, 13.13, 11.46], [6.12, 3.69, 10.56], [2.56, 1.38, 10.2], [12.09, 11.07, 2.18], [8.57, 11.55, 3.73], [3.36, 12.35, 11.92], [12.72, 7.96, 4.04], [8.05, 3.17, 5.28], [0.93, 6.63, 14.34], [7.69, 6.0, 7.63], [4.92, 4.44, 5.74]], "Se": [[6.89, 1.76, 6.84], [2.99, 10.88, 10.06], [8.08, 9.29, 4.42], [3.65, 5.13, 3.86], [7.84, 2.46, 3.01], [10.77, 2.9, 0.51], [11.51, 8.81, 2.11], [8.48, 11.6, 1.34], [4.94, 1.37, 10.01], [1.58, 4.4, 0.26], [5.69, 12.87, 12.0], [1.0, 2.94, 4.81], [4.61, 4.28, 12.44], [10.6, 0.15, 9.91], [14.39, 11.76, 2.45], [5.11, 8.02, 6.6], [2.93, 12.93, 0.76], [6.2, 9.95, 11.73], [8.97, 4.37, 8.87], [8.46, 5.86, 1.57], [0.56, 0.85, 1.94], [4.02, 4.99, 7.94], [10.87, 12.21, 3.89], [11.46, 11.71, 14.63], [10.52, 0.68, 5.25], [0.91, 8.03, 1.64], [12.03, 7.11, 9.3], [2.16, 7.6, 12.52], [8.61, 5.17, 12.35], [11.99, 0.24, 13.01]], "Te": [[6.47, 11.68, 7.89], [6.64, 14.55, 0.8], [10.36, 9.2, 12.07], [1.48, 3.69, 10.73], [7.41, 13.35, 5.08], [5.19, 7.14, 14.32], [0.9, 7.19, 7.51], [4.41, 1.13, 3.82], [13.2, 3.73, 7.63], [8.73, 8.33, 8.25], [10.88, 6.45, 5.22], [3.91, 9.4, 2.55], [11.79, 3.58, 11.36], [7.8, 2.14, 12.27], [12.43, 0.89, 3.59], [4.07, 12.99, 7.21], [1.9, 14.53, 12.2], [9.31, 11.68, 11.54], [11.78, 12.23, 7.86], [1.37, 0.56, 8.0], [2.04, 10.06, 5.28], [13.56, 11.58, 10.8], [0.01, 11.0, 13.42], [0.03, 8.34, 11.29]]}}, "density": {"method": "The volume that VASP's r²SCAN+rVV10 gave after the learned potential's quench.", "known_error": "It was about 4% under the measured density in 32 chalcogenide glasses and films.", "g_per_cm3": 4.79}, "thermal_conductivity": {"method": "Calculated by the harmonic theory of Allen and Feldman, in r²SCAN+rVV10 without spin, by our plane-wave PAW DFT code. That relaxed the cell's atoms again at its volume, to 0.003 eV/Å, and found its force constants by perturbation theory, at 300 eV and Γ. They were interpolated to 4×4×4 wavevectors, with the long-ranged forces of the Born charges. A mode's diffusivity sums its couplings to the others by the heat flux, and we gave that sum's delta function a Gaussian's standard deviation of 0.36 meV, which is four spacings of the lower half of the modes. The modes have Bose–Einstein statistics, and the structure is frozen at every temperature. Anharmonicity, the long free paths of sound waves, any electrons' heat and a film's interfaces are left out.", "known_error": "It usually reads low, and it failed its check on changes. For about 35 chalcogenide glasses and films at room temperature, it gave a median of about 0.75 of the measured value, and 0.6 to 1.15 for eight in ten. Most bulk selenides read about 0.7, as did Ge₂Sb₂Te₅, the best-measured film, while one laboratory's films and two Te-rich glasses mostly read high. It followed the changes among bulk Ge–Ga–Se glasses, but among like tellurides it did worse than assuming none. Other temperatures are unchecked, and many such glasses soften or crystallise below 600 K.", "at_300_k_w_per_m_k": 0.137, "along_x_y_and_z_at_300_k_w_per_m_k": [0.13, 0.142, 0.139], "by_temperature_w_per_m_k": {"100 K": 0.125, "150 K": 0.132, "200 K": 0.135, "250 K": 0.136, "300 K": 0.137, "400 K": 0.138, "500 K": 0.138, "600 K": 0.138}}, "dielectric_response": {"method": "Perturbation theory in r²SCAN+rVV10 by our DFT code, on one shifted k-point, with the ions' part from the harmonic modes at Γ. One soft mode can dominate that part in a cell.", "known_error": "These weren't checked against measurements, and defect levels in a quenched cell's gap can inflate them. In 99 chalcogenide cells the electronic constant was a median 6% above that of a method in VASP, and the static one 9%. In this cell, the program warned that the k-points may be too few for this response.", "electronic_dielectric_constant": 11.3, "static_dielectric_constant": 24.2, "mean_born_charges_e": {"As": 0.77, "Ge": 2.2, "Se": -1.6, "Te": -0.58}}, "run_times": ["r²SCAN+rVV10 relaxation, perturbation theory with a field and Allen–Feldman sums in our DFT code (103 atoms): 1,456 s on 16 vCPUs (AMD EPYC)."]}